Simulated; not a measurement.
{"formula": "ZnSb", "space_group": "Pbca", "property": "the elastic constants, and the bulk, shear and Young's moduli", "method": {"name": "small strains, starting from the crystal as relaxed in BEEF-vdW", "program": "VASP 6.6.1", "run_in": "BEEF-vdW", "as_run": ["VASP strained the relaxed crystal, in BEEF-vdW."], "in_general": "The cell is strained slightly along each independent direction, its atoms are relaxed, and the elastic constants are read from the stresses, in the ground state's own method and magnetic order. The moduli are Hill's means for a dense polycrystal at 0 K. They say how a perfect crystal gives at first, and nothing of when it yields or breaks. Our DFT code, VASP or ABINIT gives the forces and stresses, and our own scripts fit the constants to them. Outside our DFT code they also relax the atoms, and they correct VASP's stress for its cutoff."}, "notes": ["VASP strained the relaxed crystal, in BEEF-vdW."], "structure": {"cell": {"a": 6.392, "b": 7.897, "c": 8.288}, "sites": [["Zn", "8c", 0.0444, 0.1087, 0.1271], ["Sb", "8c", 0.1402, 0.5824, 0.8911]], "relaxed_in": "BEEF-vdW", "starting_structure": "a measured one from the Crystallography Open Database"}, "values": {"bulk_modulus_in_GPa": 41, "shear_modulus_in_GPa": 26, "Young's_modulus_in_GPa": 64}, "notes_on_the_results": {"notes": ["Elastic constants in GPa (atoms relaxed under strains of about 1%, x along a and y in the plane of a and b): C₁₁ = 66.5, C₁₂ = 23.9, C₁₃ = 26.3, C₂₂ = 81.7, C₂₃ = 22.3, C₃₃ = 77.1, C₄₄ = 19.0, C₅₅ = 35.9, C₆₆ = 27.5.", "A polycrystal, by Hill's mean: bulk modulus 41.0 GPa, shear modulus 26.0 GPa, Young's modulus 64.4 GPa, Poisson's ratio 0.24."]}, "run_times": {"this_calculation": ["The learned potential PET-OMat, finite-difference Hessian to precondition DFT's relaxation, 6 runs (16 atoms): 12 to 13 s each on 4 vCPUs (AMD EPYC), summing to 77 s.", "VASP, BEEF-vdW relaxation in a fixed cell for the elastic constants, 6 runs (16 atoms, 504 k-points): from 30 min to 68 min (both of those: 3 steps) on 32 vCPUs, summing to 4.3 h.", "Together these used 139 vCPU-hours."]}}